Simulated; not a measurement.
{"subject": "a clean grain boundary", "material": "Au (fcc)", "boundary": "Σ5 (310)[001] symmetric tilt boundary", "method": "Plane-wave PAW DFT in our DFT code, at 0 K, without vibrations or spin–orbit coupling. The cell is a periodic bicrystal of 74 atoms, with two equivalent boundaries about 12 Å apart. r²SCAN relaxed its atoms (to 0.01 eV/Å, from a shaken start in place of the program's test for saddles) and its third vector, with the other two held at r²SCAN's bulk lattice. The boundary's energy is the bicrystal's excess over the perfect crystal, on the same k-points in the plane. The work of separation is the energy to part one boundary into two faces in the same repeat, so it has no plastic work and no larger reconstruction. The faces are as the cut leaves them, and may keep part of the boundary. r²SCAN relaxed the faces on a coarser mesh, and their energy is on the bicrystal's. The values in PBEsol and RPBE are single points on r²SCAN's structures, scaled evenly to each method's own bulk volume. The bicrystal's mesh has 64 k-points, a Gaussian smearing of 0.15 eV is extrapolated to none, and the smooth cutoff's middle is 450 eV in r²SCAN, 450 eV in PBEsol and 450 eV in RPBE. The search for lower electronic states was on for these energies.", "search": "Potentials only proposed the structures. 6,749 trials, many with annealing, varied the grains' slide and the boundary's number of atoms, in repeats of up to 3 coincidence cells. Most ran on the learned potential NEP89, and the learned potential PET-MAD ranked the best. The first two searches, which were independent, ended on the same energy. r²SCAN relaxed 8 candidates, and this is the lowest that ended soundly, or the simplest within 0.003 J/m² plus 0.7% of it. The cut is the weakest that the potential found among 69 flat and wavy ones, with the two weakest compared in r²SCAN.", "lab_check": "This sort missed its lab check, of clean boundaries in metals. The median of three of our higher-energy boundaries stood for a polycrystal. The energies were measured hot, and ours are at 0 K. Works of separation are unchecked.", "our_tests": "These are of samples from all our crystals. Of 62 boundaries searched again, about three times as long and from other seeds, 4 fell by 3 to 5% in energy and no other by over 1%. In 30, grains 1.7 times as thick changed the energy by 1.3% on average (at most 6.5%), and the excess volume by 0.03 Å (10% of its mean). Relaxing 13 again, with no symmetry and the program's own tolerances and test for saddles, left 12 within 0.5%, while one grain of the other transformed. On six, VASP's r²SCAN was within 3% of our DFT code's in the work of separation, and in the energy within 4%, or 0.003 J/m² for a twin of 0.02.", "geometry": {"relation": "The upper grain is the lower one turned by 180° about the boundary's normal.", "disorientation_deg": 36.9, "lower_grain's_directions": {"x": "[001]", "y": "[1-30]"}, "r²SCAN_lattice_constants_A": [4.124, 4.124, 4.124], "in_series": ["symmetric tilt about [001], at 36.9° (the tilt angle, which is 0° on (100))", "the misorientation of the (310) twin, on other planes through [001], at 0.0° (the plane's inclination to (310))"]}, "boundary_energy_J_m2": {"r²SCAN": 0.393, "PBEsol": 0.541, "RPBE": 0.33}, "work_of_separation_J_m2": {"r²SCAN": 1.78, "PBEsol": 2.0, "RPBE": 1.02}, "agreement": "The methods agree on the sign of the boundary's energy, and span 54% of r²SCAN's value. The methods agree on the sign of the work of separation, and span 55% of r²SCAN's value.", "r²SCAN_form": {"about": "A bond joins atoms within 3.52 Å. An atom is disturbed if its nearest shells, of twelve or more atoms, lie, as a root mean square, over a tenth of the shortest bond from their places in either grain. A hole's radius is the distance from its middle to the nearest nucleus. Counts are for one boundary.", "excess_volume_A3_per_A2": 0.33, "repeat_in_coincidence_cells": 2, "repeat's_area_A2": 53.8, "the_boundary's_plane_is": "no mirror or glide plane", "disturbed_atoms_per_nm2": 35.3, "net_bonds_missing_per_nm2": 22.3, "bonds_cut_in_separation_per_nm2": 44.6, "shortest_distances_A": {"bicrystal": {"Au–Au": 2.73}, "bulk": {"Au–Au": 2.92}}, "roomiest_hole's_radius_A": {"bicrystal": 2.22, "bulk": 2.06}}, "r²SCAN_sites": {"about": "The 12 most disturbed of the boundary's unlike sites, and then the bulk's.", "columns": ["element", "height_over_the_boundary_A", "in_each_repeat", "bonds", "shortest_bond_A", "mean_bond_A", "voronoi_volume_A3", "bader_charge_e"], "rows": [["Au", -0.74, 2, 11, 2.73, 2.93, 18.1, -0.02], ["Au", 0.21, 1, 10, 2.73, 2.85, 17.9, -0.03], ["Au", 0.67, 2, 11, 2.8, 2.93, 18.3, -0.02], ["Au", 0.44, 1, 9, 2.83, 2.93, 20.1, 0.02], ["Au", -1.13, 1, 10, 2.77, 2.9, 18.6, -0.01], ["Au", 1.93, 2, 11, 2.79, 2.92, 18.2, -0.01], ["Au", 1.32, 1, 10, 2.73, 2.87, 18.7, 0.0], ["Au", -1.44, 1, 12, 2.76, 2.95, 17.5, -0.01], ["Au", -1.92, 2, 11, 2.77, 2.94, 19.0, 0.01], ["Au", -2.56, 1, 12, 2.82, 2.97, 18.6, 0.0], ["Au", 2.44, 1, 11, 2.82, 2.95, 19.1, 0.02], ["Au", -2.92, 1, 10, 2.73, 2.82, 17.2, -0.02], ["Au", "bulk", null, 12, 2.92, 2.92, 17.5, 0.0]]}, "r²SCAN_other_forms": [{"repeat_in_coincidence_cells": 2, "boundary_energy_J_m2": 0.394, "excess_volume_A3_per_A2": 0.32}, {"repeat_in_coincidence_cells": 3, "boundary_energy_J_m2": 0.398, "excess_volume_A3_per_A2": 0.37}], "r²SCAN_structure": {"about": "The relaxed bicrystal, in Cartesian Å. One boundary lies at z = 12.39, and the other at about 0.", "cell": [[4.124, 6.521, 0.0], [-4.124, 6.521, 0.0], [0.0, 0.0, 24.782]], "atoms": ["Au 1.03 4.71 0.21", "Au -3.10 6.75 0.44", "Au -1.19 8.83 0.66", "Au -0.87 2.31 0.67", "Au 1.03 7.20 1.32", "Au 3.19 5.26 1.93", "Au -1.13 5.27 1.93", "Au 1.03 9.78 2.44", "Au 1.04 3.20 2.59", "Au -1.05 7.80 3.26", "Au 3.12 7.79 3.26", "Au -3.10 5.85 3.86", "Au 1.04 5.84 3.87", "Au -1.05 3.89 4.48", "Au -1.01 10.41 4.51", "Au 1.02 8.47 5.17", "Au 1.04 1.93 5.18", "Au -1.03 6.47 5.82", "Au 3.09 6.50 5.83", "Au 1.02 4.54 6.48", "Au 1.04 11.05 6.50", "Au -1.03 2.63 7.08", "Au -1.03 9.10 7.15", "Au -3.03 7.14 7.76", "Au 0.96 7.15 7.76", "Au 3.09 5.14 8.37", "Au -1.03 5.19 8.51", "Au 1.00 3.25 9.16", "Au 1.06 9.77 9.17", "Au 3.09 7.72 9.47", "Au -1.03 7.82 9.83", "Au -3.11 5.94 10.47", "Au 1.05 5.94 10.47", "Au -1.03 10.55 10.95", "Au -1.03 4.29 11.26", "Au 0.49 1.90 11.64", "Au 1.59 8.42 11.65", "Au -1.03 8.33 12.60", "Au 3.10 6.30 12.84", "Au 1.19 4.22 13.05", "Au 0.87 10.73 13.06", "Au -1.03 5.84 13.71", "Au -3.19 7.78 14.32", "Au 1.13 7.77 14.32", "Au -1.03 3.26 14.83", "Au -1.04 9.84 14.99", "Au 1.05 5.25 15.65", "Au -3.12 5.25 15.65", "Au 3.10 7.19 16.25", "Au -1.04 7.21 16.26", "Au 1.05 9.15 16.87", "Au 1.01 2.63 16.90", "Au -1.02 4.57 17.56", "Au -1.04 11.11 17.57", "Au 1.03 6.57 18.21", "Au -3.09 6.54 18.23", "Au -1.02 8.51 18.87", "Au -1.04 1.99 18.89", "Au 1.03 10.41 19.47", "Au 1.03 3.94 19.54", "Au 3.03 5.90 20.15", "Au -0.96 5.90 20.16", "Au -3.09 7.90 20.76", "Au 1.03 7.85 20.90", "Au -1.00 9.79 21.55", "Au -1.06 3.27 21.56", "Au -3.09 5.32 21.87", "Au 1.03 5.23 22.22", "Au 3.11 7.11 22.86", "Au -1.05 7.11 22.86", "Au 1.03 2.49 23.34", "Au 1.03 8.75 23.65", "Au -0.49 11.14 24.03", "Au -1.59 4.63 24.04"]}, "run_times": ["search for the boundary's low forms, on the learned potential NEP89 (in LAMMPS) and the learned potential PET-MAD, 2 runs: 1,241 to 1,294 s each on 16 vCPUs (AMD EPYC).", "r²SCAN relaxation of the bulk, in our DFT code (1 atoms): 11 s on 16 vCPUs (AMD EPYC).", "r²SCAN relaxation of one form of the boundary, with single points of it and of the perfect crystal, in our DFT code, 8 runs (40 to 116 atoms): 116 to 449 s each on 16 vCPUs (AMD EPYC).", "search for the boundary's lowest vacancy and self-interstitial, on the search's potentials (74 atoms): 74 s on 16 vCPUs (AMD EPYC).", "r²SCAN relaxation of the boundary's supercell, in our DFT code, 4 runs (72 to 76 atoms): 48 to 72 s each on 16 vCPUs (AMD EPYC).", "search for the weakest cut, on the learned potential PET-MAD (74 atoms): 75 s on 16 vCPUs (AMD EPYC).", "r²SCAN relaxation and single point of the cleaved cell, in our DFT code, in which at least one calculation stopped for want of memory (74 atoms): 596 s on 16 vCPUs (AMD EPYC).", "r²SCAN relaxation and single point of the cleaved cell, in our DFT code (74 atoms): 345 s on 32 vCPUs (AMD EPYC).", "r²SCAN relaxation and single point of the cleaved cell, in our DFT code (74 atoms): 592 s on 16 vCPUs (AMD EPYC).", "r²SCAN single points of the bicrystal and the perfect crystal, in our DFT code, 2 runs (74 atoms): 886 to 959 s each on 16 vCPUs (AMD EPYC).", "PBEsol relaxation of the bulk, in our DFT code (1 atoms): 11 s on 16 vCPUs (AMD EPYC).", "PBEsol single points of the bicrystal and the perfect crystal, in our DFT code (74 atoms): 452 s on 16 vCPUs (AMD EPYC).", "PBEsol single point of the cleaved cell, in our DFT code (74 atoms): 280 s on 16 vCPUs (AMD EPYC).", "RPBE relaxation of the bulk, in our DFT code (1 atoms): 11 s on 16 vCPUs (AMD EPYC).", "RPBE single points of the bicrystal and the perfect crystal, in our DFT code (74 atoms): 626 s on 16 vCPUs (AMD EPYC).", "RPBE single point of the cleaved cell, in our DFT code (74 atoms): 286 s on 16 vCPUs (AMD EPYC).", "r²SCAN single points of the bicrystal and the perfect crystal, in our DFT code (116 atoms): 729 s on 32 vCPUs (AMD EPYC)."]}